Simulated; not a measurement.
{"formula": "ZnS", "space_group": "R3m", "property": "spin–orbit splittings at the band edges", "method": {"name": "r²SCAN with spin–orbit coupling", "program": "dft", "known_error": "In our tests on 11 semiconductors with no atom heavier than tellurium, r²SCAN's split-off energies were typically 5% under the measured ones (in Carrier and Wei, arXiv:cond-mat/0403409), while its gaps are usually too narrow, and its spin splittings have had only one test against measurement (Sakano et al., arXiv:1205.3005)."}, "notes": ["The bands, and so the gap, were made self-consistent with spin–orbit coupling, with no atom moved.", "The remaining notes are on the crystal's structure and ground state.", "The gap in r²SCAN is typically 20 to 30% too narrow, by our tests."], "caution": "Some of these results are doubtful; see the notes after them.", "values": {"r²SCAN_gap_without_the_coupling_eV": 2.76, "r²SCAN_gap_with_the_coupling_eV": 2.74, "valence_top_at": "Γ", "conduction_bottom_at": "Γ", "valence_spin_splitting_meV": 0, "valence_spin_splitting_coefficient_α_eV_Å": "under 0.05", "conduction_spin_splitting_meV": 0, "conduction_spin_splitting_coefficient_α_eV_Å": "under 0.05"}, "measured": ["Measured on ZnS (β, zincblende, F-43m): band gap 3.84 eV.", "Measured on ZnS (β, F-43m): band gap 3.66 eV.", "Measured on ZnS (phase not stated): band gap 3.68 eV (300 K, direct)."], "structure": {"cell": {"a": 3.807, "c": 46.802}, "sites": [["Zn", "3a", 0, 0, 0], ["Zn", "3a", 0, 0, 0.1334], ["Zn", "3a", 0, 0, 0.2667], ["Zn", "3a", 0, 0, 0.4001], ["Zn", "3a", 0, 0, 0.5335], ["S", "3a", 0, 0, 0.0499], ["S", "3a", 0, 0, 0.1833], ["S", "3a", 0, 0, 0.3166], ["S", "3a", 0, 0, 0.45], ["S", "3a", 0, 0, 0.5834]], "relaxed_in": "r²SCAN", "starting_structure": "a measured one from the Crystallography Open Database"}, "ground_state": {"method": "r²SCAN", "program": "dft", "energy_above_hull_meV_per_atom": 0, "magnetic_order": "none"}, "notes_on_the_results": {"notes": ["Without the coupling, the valence edge at Γ has three levels within 69 meV. With it, the second pair of levels there lies 25 meV lower than the first, and the third 98 meV lower. The closest fit to one threefold level has a split-off energy of 55 meV. That doesn't count as a value, since without the coupling another level lies only 267 meV beyond them, and may be among those pairs.", "Without the coupling, the conduction edge isn't a threefold level that lies clear of the other bands, so it gets no split-off energy.", "Spins at the valence edge: the band's two branches lie within 1 meV of each other. Near Γ they have no splitting that is linear in k, or one with a coefficient under 0.05 eV Å.", "Spins at the conduction edge: the band's two branches lie within 1 meV of each other. Near Γ they have no splitting that is linear in k, or one with a coefficient under 0.05 eV Å."]}, "run_times": {"this_property": ["r²SCAN+SOC single point with band energies (10 atoms, 64 k-points, with a search for the band edges): 80 s on 16 vCPUs (Intel Xeon)."]}}